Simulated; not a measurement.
{"formula": "Ag3BiTe3", "space_group": "R-3", "property": "orbital make-up of the electronic states", "method": {"name": "r²SCAN+rVV10, with Löwdin's projections of the states", "program": "our DFT code", "known_error": "In our tests on 61 crystals, our DFT code and VASP agreed within 0.05 eV on a centre and 1 point on a share nine times in ten, but another choice of orbitals often changes a share by 10 to 60% of itself, and typically moves a centre by 0.1 eV, or by 0.3 for an early metal's d and 0.7 for a metal's p."}, "notes": ["Our DFT code projects the states on free atoms' orbitals, made orthogonal by Löwdin's method, and our own script averages over energy, so counts and shares are approximate.", "A shell's centre is the mean energy of the middle 80% of its filled states, over all its element's atoms, and its marks are the means around their 10% and 90% points. Its count includes its share of the bonds, so a formally empty shell has one too.", "Energies are from the valence-band top, and states are counted down to −12 eV, or −17 for Bi 6s, Bi 6p, Te 5s and Te 5p. A shell may have gaps between its marks, so its centre is a mean and needn't be a level. Weight in a distant band can pull a mark far out, and the centre too.", "The shares of the highest filled and the lowest empty state are means over any states that are degenerate with them. Those within 0.3 eV can differ, since a flatter band nearby can outweigh that state.", "The rest of the states lies in shells that aren't named, such as most elements' outer s, or in no orbital, as between the atoms. Most metals' empty p shells aren't projected on, so their neighbours' counts and shares take in part of that weight.", "These states are calculated without spin–orbit coupling, which would split Bi 6p and Te 5p, and could mix or swap the make-up of the band edges.", "The remaining notes are on the crystal's structure and ground state.", "The ground state's two gaps alone don't show whether spin–orbit coupling has inverted the bands.", "r²SCAN+rVV10 puts Cu's and Ag's filled d levels too high, so such a compound's gap is typically 0.6 to 1.1 eV too narrow, and can close.", "With spin–orbit coupling a gap in r²SCAN+rVV10 is usually too narrow, unless the bands are inverted, so it needn't be nearer the real one than the gap without."], "values": {"filled_shells": {"Ag 4d": {"electrons_per_atom": 9.9, "centre_eV": -4.11, "lower_mark_eV": -5.0, "upper_mark_eV": -2.7}, "Bi 6s": {"electrons_per_atom": 2.0, "centre_eV": -10.85, "lower_mark_eV": -12.9, "upper_mark_eV": -4.8}, "Bi 6p": {"electrons_per_atom": 2.6, "centre_eV": null, "lower_mark_eV": null, "upper_mark_eV": -1.3}, "Te 5s": {"electrons_per_atom": 1.9, "centre_eV": -11.04, "lower_mark_eV": -12.2, "upper_mark_eV": -6.8}, "Te 5p": {"electrons_per_atom": 4.6, "centre_eV": -2.52, "lower_mark_eV": -5.1, "upper_mark_eV": -0.5}}, "shares_within_0.3_eV_of_the_valence_band_top_percent": {"Te 5p": 76, "Ag 4d": 14, "Bi 6s": 3, "Bi 6p": 2, "the rest": 4}, "shares_within_0.3_eV_of_the_conduction_band_bottom_percent": {"Bi 6p": 44, "Te 5p": 20, "Te 5s": 8, "Ag 4d": 3, "the rest": 25}, "shares_of_the_highest_filled_state_percent": {"Te 5p": 76, "Ag 4d": 15, "Bi 6s": 6, "the rest": 3}, "shares_of_the_lowest_empty_state_percent": {"Bi 6p": 44, "Te 5p": 15, "Te 5s": 13, "Ag 4d": 3, "the rest": 25}}, "structure": {"cell": {"a": 7.717, "c": 22.679}, "sites": [["Ag", "18f", 0.0085, 0.3693, 0.3658], ["Bi", "6c", 0, 0, 0.1681], ["Te", "18f", 0.0005, 0.685, 0.4256]], "relaxed_in": "r²SCAN+rVV10", "starting_structure": "a calculated one from the Alexandria database"}, "ground_state": {"method": "r²SCAN+rVV10", "program": "our DFT code", "energy_above_hull_meV_per_atom": 35, "magnetic_order": "none"}, "notes_on_the_results": {"notes": ["Part of Bi 6p lies far down, among the s bands, which pull its lower mark down to −9.2 eV, and can pull its centre too, which comes out at −3.73 eV, so neither is given as a value."]}, "run_times": {"this_property": ["Our DFT code, r²SCAN+rVV10 single point with density of states (14 atoms, 4×4×4 k-mesh, 9×9×9 k-mesh for the density of states): 49 s on 16 vCPUs (AMD EPYC)."]}}